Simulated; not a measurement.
{"conductor": "TiSi2 (C54)", "space_group": "Fddd", "boundary": "(011) twin boundary", "disorientation_deg": 88, "series": ["The resistance of grain boundaries in TiSi2 (C54): twins by 180° about the boundary's normal", "The resistance of the (011) twin boundary in C54 conductors"], "method": "Landauer transmission at zero bias between two semi-infinite perfect crystals, from plane-wave PAW DFT in our DFT code, in r²SCAN, PBEsol and LAK (the meta-GGA of Lebeda, Aschebrock and Kümmel), all on one structure. The junction's potential comes from a slab of 98 atoms, with about 15 Å or more of each crystal, k-points that span 38 Å or more, a Gaussian smearing of 0.1 eV and no search for lower electronic states. The program then solved that slab again with Fermi–Dirac occupations at 300 K, on k-points that it chose for an error of 1% in the resistance (128 inequivalent ones in r²SCAN, where the table of runs counts the first run's). Each crystal's potential comes from a bulk run of its own. The plane waves fade out smoothly around 360 eV in r²SCAN, 330 eV in PBEsol and 570 eV in LAK. The conductance per area, G, is averaged over the electrons' energies at 300 K, with the atoms at rest, and is summed over 940 inequivalent k-points in r²SCAN, which the program refined. With G₁ and G₂ the perfect crystals' ballistic conductances, the specific resistance is 1/G − (1/G₁ + 1/G₂)/2, a formula that takes the arriving electrons' directions to be randomised. 1 fΩ m² is 10⁻¹⁵ Ω m².", "structure_found_by": "The clean boundary is flat, ordered and at 0 K. 1,394 trials on interatomic potentials, ranked by the learned potential PET-MAD, proposed its forms, at the crystal's own composition. r²SCAN relaxed the best in a periodic bicrystal, whose boundaries are about 12 Å apart, and this is the lowest that ended soundly, or the simplest that ties with it. It was then set between two perfect crystals at r²SCAN's lattice, which were held at the offset of that bicrystal's grains, and r²SCAN relaxed the 19 Å between them again, in a slab with about 7 Å or more of each.", "tests": "On 15 ordered grain boundaries in 11 conductors, 25 Å of each crystal in the slab changed the resistance by at most 0.5%. Relaxing a region about 10 Å thicker around each of those boundaries changed its resistance by at most 2%. As a second code, SIESTA with TBtrans repeated 200 of our smaller ordered boundaries in PBEsol, on the same structures and by the same formula. Of those, 95 had a guest, and 183 were drawn at random. It gave no result on 2 more. Our DFT code's whole resistance differed from SIESTA's by a median 1.3%, and by at most 20%.", "lab_check": "We found no usable measurement of the resistance of a boundary or fault in such a compound. On elemental metals' clean boundaries this method missed its lab check, as in earlier studies, since real polycrystals resisted up to several times as much.", "results": {"r²SCAN": {"specific_resistance_fOhm_m2": 0.824, "conductance_per_fOhm_m2": 0.4068, "perfect_crystal's_ballistic_conductance_per_fOhm_m2": 0.612, "percent_of_channels_reflected": 33.5, "program's_estimate_of_the_k_sum's_error_in_the_conductance_percent": 0.6}, "PBEsol": {"specific_resistance_fOhm_m2": 0.779, "conductance_per_fOhm_m2": 0.4142, "perfect_crystal's_ballistic_conductance_per_fOhm_m2": 0.611, "percent_of_channels_reflected": 32.3, "program's_estimate_of_the_k_sum's_error_in_the_conductance_percent": 0.6}, "LAK": {"specific_resistance_fOhm_m2": 0.81, "conductance_per_fOhm_m2": 0.4108, "perfect_crystal's_ballistic_conductance_per_fOhm_m2": 0.616, "percent_of_channels_reflected": 33.3, "program's_estimate_of_the_k_sum's_error_in_the_conductance_percent": 0.6}}, "range_across_methods_as_percent_of_their_mean": 5.6, "resistivity_that_one_such_boundary_across_a_line_every_10_nm_would_add_uOhm_cm": {"r²SCAN": 8.24, "PBEsol": 7.79, "LAK": 8.1}, "copper_calculated_likewise": {"boundary": "Σ5 (210)[001] symmetric tilt boundary", "specific_resistance_fOhm_m2": {"r²SCAN": 0.142, "PBEsol": 0.14, "LAK": 0.146}, "this_boundary's_over_that": {"r²SCAN": 5.8, "PBEsol": 5.6, "LAK": 5.5}}, "the_boundary": {"about": "In r²SCAN, for the clean boundary in the periodic bicrystal. A bond joins unlike atoms within 3.47 Å. An atom is disturbed if its neighbours lie, as a root mean square, over a tenth of the shortest bond from their places in either grain.", "lattice_constants_A": [4.779, 8.228, 8.521], "energy_J_m2": 0.273, "excess_volume_A3_per_A2": 0.12, "repeat's_area_A2": 28.3, "the_boundary's_plane_is": "a mirror", "disturbed_atoms_per_nm2": 35.3, "net_bonds_missing_per_nm2": 0.0, "shortest_distances_A": {"bicrystal": {"Si–Si": 2.31, "Si–Ti": 2.48, "Ti–Ti": 3.18}, "bulk": {"Si–Si": 2.52, "Si–Ti": 2.55, "Ti–Ti": 3.19}}}, "its_electrons": {"method": "r²SCAN", "percent_reflected_at_0.15_eV_below_the_Fermi_level_at_it_and_0.15_eV_above": [33, 34, 34], "least_and_most_Bader_charge_e": {"between_the_crystals": {"Ti": [1.23, 1.28], "Si": [-0.66, -0.6]}, "in_the_lower_crystal": {"Si": -0.62, "Ti": 1.25}}}, "structure": {"repeat_in_the_plane_A": [[4.7789, 0.0, 0.0], [0.0, 5.9227, 0.0]], "lower_crystal": {"fills_the_heights_below_A": 2.537, "vectors_A": [[-4.7789, 0.0, 0.0], [0.0, -5.9227, 0.0], [2.3894, 2.8576, 2.9596]], "atoms_A": [["Ti", 4.182, 1.481, 5.978], ["Ti", 2.987, 1.584, 3.018], ["Si", 1.792, 0.759, -0.903], ["Si", 1.792, 2.617, 1.02], ["Si", 2.987, -0.344, 1.02], ["Si", 2.987, 3.513, 5.016]]}, "atoms_between_A": [["Ti", 1.792, 4.543, 3.018], ["Ti", 2.987, 1.582, 3.018], ["Si", 4.181, 5.472, 3.983], ["Si", 0.598, 2.511, 3.983], ["Si", 2.989, 3.508, 5.015], ["Si", 1.79, 0.547, 5.015], ["Ti", 4.183, 1.478, 5.979], ["Ti", 0.596, 4.439, 5.979], ["Si", 2.99, 5.362, 6.936], ["Si", 1.789, 2.401, 6.936], ["Si", 0.59, 0.448, 7.973], ["Si", 4.189, 3.409, 7.973], ["Ti", 1.778, 4.343, 8.928], ["Ti", 3.0, 1.381, 8.928], ["Si", 0.604, 2.308, 9.964], ["Si", 4.175, 5.269, 9.964], ["Si", 3.0, 3.267, 10.8], ["Si", 1.779, 0.306, 10.8], ["Ti", 4.143, 1.246, 11.955], ["Ti", 0.636, 4.207, 11.955], ["Si", 1.779, 0.306, 13.111], ["Si", 3.0, 3.267, 13.111], ["Si", 0.604, 2.308, 13.947], ["Si", 4.175, 5.269, 13.947], ["Ti", 1.778, 4.343, 14.982], ["Ti", 3.0, 1.381, 14.982], ["Si", 4.189, 3.409, 15.937], ["Si", 0.59, 0.448, 15.937], ["Si", 1.789, 2.401, 16.974], ["Si", 2.99, 5.362, 16.974], ["Ti", 0.596, 4.439, 17.932], ["Ti", 4.183, 1.478, 17.932], ["Si", 2.989, 3.508, 18.895], ["Si", 1.79, 0.547, 18.895], ["Si", 4.181, 5.472, 19.928], ["Si", 0.598, 2.511, 19.928], ["Ti", 2.987, 1.582, 20.892], ["Ti", 1.792, 4.543, 20.892]], "upper_crystal": {"fills_the_heights_above_A": 21.373, "vectors_A": [[4.7789, 0.0, 0.0], [0.0, 5.9227, 0.0], [-2.3894, -2.8576, 2.9596]], "atoms_A": [["Ti", 0.597, 4.442, 17.933], ["Ti", 1.792, 4.338, 14.973], ["Si", 2.987, 5.163, 11.052], ["Si", 2.987, 3.306, 12.976], ["Si", 1.792, 6.267, 12.976], ["Si", 1.792, 2.409, 16.971]]}}, "run_times": ["r²SCAN relaxation between two leads, in our DFT code (66 atoms): 9 s on one H200.", "r²SCAN transmission in our DFT code (98 atoms): 77 s on one H200.", "PBEsol transmission in our DFT code (98 atoms): 102 s on one H200.", "LAK transmission in our DFT code (98 atoms): 122 s on one H200."]}